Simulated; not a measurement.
{"formula": "In3Te", "space_group": "P4/mmm", "property": "relaxed structure and formation energy", "method": {"name": "r²SCAN+rVV10", "program": "dft"}, "notes": ["A learned potential took the relaxation's first steps, and DFT finished it. No distortion of lower symmetry was looked for, except any that an order of spins or orbitals brings, so the crystal may be unstable against one.", "The values with spin–orbit coupling rest on a further run, with no atom moved. All the others leave it out.", "The hull is built from a list of measured and predicted phases of these elements, in the same method. Most of those were relaxed by a learned potential and then loosely by DFT, which in a few left the potential's cell as it was.", "The states at the Fermi level are averaged over about 0.1 eV.", "A label such as In1 counts that element's sites, in the structure's order.", "The formation energy is relative to fcc In and trigonal Te.", "Our list of phases has no other structure of this formula, so none was compared."], "structure": {"cell": {"a": 3.963, "c": 7.123}, "sites": [["In", "1a", 0, 0, 0], ["In", "2h", 0.5, 0.5, 0.2549], ["Te", "1b", 0, 0, 0.5]], "relaxed_in": "r²SCAN+rVV10", "before_relaxation": {"source": "a calculated one from the Alexandria database", "space_group": "P4/mmm", "cell": {"a": 4.015, "c": 7.236}, "sites": [["In", "1a", 0, 0, 0], ["In", "2h", 0.5, 0.5, 0.2591], ["Te", "1b", 0, 0, 0.5]]}}, "values": {"formation_energy_eV_per_atom": -0.093, "energy_above_hull_meV_per_atom": 127, "cohesive_energy_eV_per_atom": 2.7, "band_gap_eV": 0.0, "states_at_fermi_level_per_eV_per_atom": 0.3, "unenhanced_sommerfeld_coefficient_mJ_per_K2_per_mol_of_atoms": 0.71, "density_g_per_cm3": 7.01, "volume_Å3_per_atom": 27.97, "magnetic_order": "none", "formation_energy_with_spin_orbit_eV_per_atom": -0.09, "band_gap_with_spin_orbit_eV": 0.0, "states_at_fermi_level_with_spin_orbit_per_eV_per_atom": 0.32, "dimensions_of_bonding": 3, "is_polar": false, "nearest_neighbours_Å": {"In–Te": 3.3, "In–In": 3.34}, "neighbours": {"In1": "8 In at 3.34 Å and 2 Te at 3.56 Å", "In2": "4 Te at 3.30 Å and 6 In (4 at 3.34, 1 at 3.49 and 1 at 3.63 Å)", "Te": "10 In (8 at 3.30 and 2 at 3.56 Å)"}, "lowest_mixture_of_other_formulas": [{"formula": "In4Te3", "space_group": "Pnnm", "share_of_atoms": 0.583, "formation_energy_eV_per_atom": -0.377, "structure_is_from": "the Materials Project"}, {"formula": "In", "share_of_atoms": 0.417}], "energy_above_that_mixture_meV_per_atom": 127}, "notes_on_the_results": {"notes": ["Through its 2 Te, In1 shares corners with 18 In (In–Te–In 58 to 180°). Through its 4 Te, In2 shares a face with 1 In, edges with 8 In, and corners with 16 In (In–Te–In 58 to 180°).", "No moments survive from a start with parallel spins."], "on_the_method": {"known_error": "On compounds with a large volume per atom in our tests, it missed measured formation enthalpies by 0.06 eV per atom and volumes by 1.7% on average. Its competing phases and elements may have used any of our builds. Put on one zero, their energies agreed within 0.13 meV per atom in nine of ten, but about one magnetic run in fifty ended in another state."}}, "run_times": {"relaxation_and_ground_state": ["The learned potential PET-MAD, first guess at the structure, which DFT may not use (4 atoms): 9 s on 4 vCPUs (Intel Xeon).", "r²SCAN+rVV10 single point, 3 runs (4 atoms): from 7 s (72 k-points, spin-polarised) to 12 s (294 k-points, spin-polarised, light settings) on 4 vCPUs, summing to 28 s.", "r²SCAN+rVV10 relaxation (4 atoms, 384 k-points, 7 steps): 19 s on 4 vCPUs (Intel Xeon).", "r²SCAN+rVV10 relaxation (4 atoms, 1,960 k-points, 5 steps): 12 s on 16 vCPUs (AMD EPYC).", "r²SCAN+rVV10 single point with band energies (4 atoms, 384 k-points, bands at 205 k-points): 12 s on 4 vCPUs (AMD EPYC).", "r²SCAN+rVV10 single point with density of states (4 atoms, 1,600 k-points): 23 s on 4 vCPUs (Intel Xeon).", "r²SCAN+rVV10+SOC single point with density of states (4 atoms, 1,600 k-points): 15 s on 16 vCPUs (AMD EPYC).", "Together these used 13 vCPU-minutes."]}}